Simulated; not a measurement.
{"formula": "PtAg", "space_group": "R-3m", "property": "surface energy and work function", "of": {"face": "(0 0 0 1)", "terminations": ["Pt, with Ag at 2.37 Å beneath it as cut", "Ag, with Pt at 2.37 Å beneath it as cut"]}, "method": {"name": "r²SCAN on a slab", "program": "dft", "known_error": "In our r²SCAN tests, work functions were 0.2 eV too low on average and up to 0.7 (37 faces of 16 crystals), and five elements' mean surface energies within 21% of measurement; compounds' are untested."}, "notes": ["The surface stress is rough: in our test on one face of a metal, it went from 0.8 to 1.9 N/m with the mesh and the thickness.", "The cut breaks 44.5 Pt–Ag (2.87 Å) bonds per nm², for the two new faces together.", "The slab's two sides differ, so its energy and stress are their means, and any pair of numbers is in the order of the terminations.", "The slab is bare and stoichiometric. A learned potential (PET-OMat) chose its cut and starting positions, from which r²SCAN relaxed it, with its middle held. A reconstruction may have been missed, and no other thickness was tried.", "The values leave out spin–orbit coupling."], "values": {"mean_surface_energy_J_per_m2": 1.29, "work_function_eV": [5.86, 4.71], "mean_tensile_surface_stress_averaged_over_directions_N_per_m": 2.9, "outer_atoms_move_out_from_slab_middle_A": [{"Pt": -0.01}, {"Ag": 0.02}]}, "structure": {"cell": {"a": 2.791, "c": 14.241}, "sites": [["Pt", "3a", 0, 0, 0], ["Ag", "3b", 0, 0, 0.5]], "relaxed_in": "r²SCAN", "starting_structure": "a calculated one from the Materials Project", "slab": {"atoms": 6, "thickness_A": 14.2, "surface_cell": {"a": 2.79, "b": 2.79, "gamma": 120.0}}}, "ground_state": {"method": "r²SCAN", "program": "dft", "energy_above_hull_meV_per_atom": 0, "magnetic_order": "none"}, "run_times": {"this_property": ["The learned potential PET-OMat, first guess at the structure, which DFT may not use (2 atoms): 8 s on 4 vCPUs (AMD EPYC).", "The learned potential PET-OMat, screening and relaxations of candidate slabs, 3 runs (at most 112 atoms): from 18 s (1 face) to 70 s (12 faces) on 16 vCPUs, summing to 2.1 min.", "r²SCAN relaxation in a fixed cell, 3 runs (cell with vacuum, 4 steps): from 30 s (14 atoms, 104 k-points) to 70 s (28 atoms, 52 k-points) on 16 vCPUs (Intel Xeon), summing to 2.6 min.", "r²SCAN relaxation in a fixed cell (6 atoms, 169 k-points, cell with vacuum, 3 steps): 16 s on 4 vCPUs (Intel Xeon).", "r²SCAN single point, 3 runs (cell with vacuum): from 40 s (14 atoms, 220 k-points) to 1.8 min (28 atoms, 120 k-points) on 16 vCPUs (Intel Xeon), summing to 4.1 min.", "r²SCAN single point, 5 runs: from 24 s (6 atoms, 400 k-points, cell with vacuum) to 2.1 min (4 atoms, 3,360 k-points) on 4 vCPUs (Intel Xeon), summing to 5.5 min.", "Together these used 2.7 vCPU-hours.", "These runs were for 4 cuts of its faces together."]}}